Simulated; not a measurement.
{"formula": "Ba4LaBi3O12", "space_group": "Im-3m", "property": "band gap", "method": {"name": "HSE06, without phonons or spin–orbit coupling, but for the values that name the coupling", "program": "dft", "known_error": "In our tests HSE06 closed several narrow gaps, of up to 0.3 eV, and an optical one of 0.75 eV. A zero can also be false where the real crystal has a lower symmetry."}, "notes": ["The calculation keeps the crystal's symmetry, so it could miss a gap that needs orbitals or charges to order, or atoms to pair."], "caution": "The crystal's structure or ground state is in some doubt; see the notes after the results.", "values": {"band_gap_eV": 0.0, "band_gap_with_spin_orbit_eV": 0.0}, "structure": {"cell": {"a": 8.804}, "sites": [["Ba", "8c", 0.25, 0.25, 0.25], ["La", "2a", 0, 0, 0], ["Bi", "6b", 0, 0.5, 0.5], ["O", "12d", 0.25, 0, 0.5], ["O", "12e", 0.2606, 0, 0]], "relaxed_in": "r²SCAN", "starting_structure": "a calculated one from the Alexandria database"}, "ground_state": {"method": "r²SCAN", "program": "dft", "energy_above_hull_meV_per_atom": 68, "band_gap_eV": 0.0, "band_gap_with_spin_orbit_eV": 0.0, "magnetic_order": "none"}, "notes_on_the_results": {"notes": ["When HSE06 is made self-consistent with spin–orbit coupling, there is still no gap.", "The remaining notes are on the crystal's structure and ground state.", "The ground state's Fermi level lies about 1.1 eV above a gap of about 0.8 eV, with 2 electrons between them for every 20 atoms.", "By the formula's charges, its Bi has a partly filled s shell, so in the real crystal those ions may split into two valences and open a gap. In our tests BaBiO₃, SrBiO₃ and BiO₂ were metals with one Bi site, but had gaps in lower forms with two."]}, "run_times": {"this_property": ["HSE06 single point with band energies (20 atoms, 4×4×4 k-mesh, bands at 1 k-point): 24 s on 16 vCPUs (AMD EPYC).", "r²SCAN+SOC single point with band energies (20 atoms, 5×5×5 k-mesh, with a search for the band edges over many further k-points): 19 s on 16 vCPUs (AMD EPYC).", "HSE06+SOC single point with band energies (20 atoms, 4×4×4 k-mesh, bands at 1 k-point): 6.9 min on 32 vCPUs (Intel Xeon).", "Together these used 3.9 vCPU-hours."]}}